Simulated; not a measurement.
{"formula": "NbCo5Al4", "space_group": "P4/mmm", "property": "electric field gradients and quadrupole couplings", "method": {"name": "r²SCAN", "program": "dft", "known_error": "In our tests on 74 crystals, none a known magnet or with a U, 83 quadrupole couplings lay typically 10% from the measured ones, but small ones can be far off, and in four salts with nearly degenerate d orbitals Fe's Mössbauer splittings were mostly 1.6 to 3 times too large."}, "notes": ["The gradients are for atoms at rest. Vzz is the tensor's principal value of largest size. A coupling is the size of eQVzz/h, for the isotope's tabulated quadrupole moment Q (Stone, IAEA, INDC(NDS)-0833, 2021). A site's number counts its element's sites in the structure's order.", "The gradients are those of the magnetic state, whose order, uneven filling of the orbitals or slight distortion can give a site a gradient or an asymmetry that the structure's symmetry forbids. Where it makes a site's atoms differ, the largest is given. An NQR line leaves out the hyperfine field of that order, which would split it.", "The remaining notes are on the crystal's structure and ground state.", "r²SCAN puts the magnetic metals Cr, Fe and Co too low in energy beside many of their compounds, so one that has been made can seem unstable, most of all where that element is among its competing phases.", "r²SCAN can give a metal moments that are too large, or that the real one lacks, and can choose the wrong order."], "caution": "Some of these results are doubtful; see the notes after them.", "values": {"sites": {"Nb": {"Vzz_1e21_V_per_m2": null}, "Co1": {"Vzz_1e21_V_per_m2": 0.02}, "Co2": {"Vzz_1e21_V_per_m2": 0.4, "asymmetry": 0.0, "isotope": "59Co", "quadrupole_coupling_size_MHz": 4.07, "highest_NQR_line_MHz": 0.872}, "Co3": {"Vzz_1e21_V_per_m2": -0.27, "asymmetry": 0.0, "isotope": "59Co", "quadrupole_coupling_size_MHz": 2.76, "highest_NQR_line_MHz": 0.591}, "Al1": {"Vzz_1e21_V_per_m2": -0.31, "asymmetry": 0.0, "Vzz_axis": "along c", "isotope": "27Al", "quadrupole_coupling_size_MHz": 1.1, "highest_NQR_line_MHz": 0.331}, "Al2": {"Vzz_1e21_V_per_m2": -0.06, "asymmetry": 0.0, "Vzz_axis": "along c", "isotope": "27Al", "quadrupole_coupling_size_MHz": 0.197, "highest_NQR_line_MHz": 0.059}}}, "structure": {"cell": {"a": 2.821, "c": 15.091}, "sites": [["Nb", "1a", 0, 0, 0], ["Co", "1d", 0.5, 0.5, 0.5], ["Co", "2h", 0.5, 0.5, 0.1176], ["Co", "2h", 0.5, 0.5, 0.311], ["Al", "2g", 0, 0, 0.2144], ["Al", "2g", 0, 0, 0.405]], "relaxed_in": "r²SCAN", "starting_structure": "a calculated one from the Alexandria database"}, "ground_state": {"method": "r²SCAN", "program": "dft", "energy_above_hull_meV_per_atom": 61, "magnetic_order": "antiferromagnetic"}, "notes_on_the_results": {"notes": ["In 10²¹ V/m², Vzz comes out as −0.21 (asymmetry 0.00) at Nb. That isn't given as a value, since it changes much with the k-points.", "By Löwdin's projections, Al1's p orbital along the axis of Vzz holds 0.89 electrons, and the two across it 0.81 each on average; Al2's p orbital along the axis of Vzz holds 0.81 electrons, and the two across it 0.80 each on average. These counts move charge from anions to cations, so they compare only between sites with like neighbours, and to about 0.03 electron. In our tests an imbalance of under 0.2 electron followed the gradient poorly.", "At Co1, Co2 and Co3, a coarser mesh of k-points may change the gradient by up to a quarter, or by 0.04 × 10²¹ V/m² where it is small.", "At Co1 the asymmetry comes out as 0.00, and 59Co's coupling and highest NQR line as 0.185 and 0.04 MHz. Only Vzz is given as a value, and it shows only that the gradient is near zero, since in a metal so small a one may be mostly the k-mesh's noise."]}, "run_times": {"this_property": ["r²SCAN single point with electric field gradients, 2 runs (20 atoms, spin-polarised): 30 s (400 k-points) and 63 s (1,024 k-points) on 16 vCPUs (AMD EPYC).", "r²SCAN single point (20 atoms, 400 k-points, spin-polarised): 39 s on 16 vCPUs (AMD EPYC).", "Together these used 35 vCPU-minutes."]}}